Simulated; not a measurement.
{"formula": "Rb4La3PuSe8", "space_group": "R-3m", "property": "band gap", "method": {"name": "HSE06, without phonons or spin–orbit coupling", "program": "dft", "known_error": "We have no test on such magnets, and in our tests on four magnetic dioxides of actinides HSE06 missed the measured gap by 0.3 eV on average."}, "notes": ["Whether the gap is direct is left open, since the calculated cell is nearly 4 copies of a smaller one, whose bands it folds together.", "Spin–orbit coupling, which is left out, splits a partly filled f shell, and may change this gap markedly.", "The remaining notes are on the crystal's structure and ground state.", "A partly filled 5f shell has several states in r²SCAN, and a calculation can end in one that is up to 0.1 eV per atom above the lowest, with another gap and another ranking of the magnetic orders.", "r²SCAN puts the filled 5f levels of plutonium too high and the empty ones too low, so the real gap may be much wider than r²SCAN's.", "r²SCAN+rVV10 can choose the wrong magnetic order, or give one to a crystal that really has none."], "caution": "The crystal's structure or ground state is in some doubt; see the notes after the results.", "values": {"band_gap_eV": 2.48, "gap_type": null, "least_direct_gap_eV": null, "band_gap_with_spin_orbit_eV": null}, "structure": {"cell": {"a": 8.824, "c": 23.618}, "sites": [["Rb", "3a", 0, 0, 0], ["Rb", "9e", 0.5, 0, 0], ["La", "9d", 0.5, 0, 0.5], ["Pu", "3b", 0, 0, 0.5], ["Se", "6c", 0, 0, 0.2353], ["Se", "18h", 0.1638, 0.8362, 0.5676]], "relaxed_in": "r²SCAN+rVV10", "starting_structure": "a calculated one from the Alexandria database"}, "ground_state": {"method": "r²SCAN+rVV10", "program": "dft", "energy_above_hull_meV_per_atom": 1, "band_gap_eV": 0.96, "band_gap_with_spin_orbit_eV": 0.83, "magnetic_order": "ferromagnetic", "kind_of_order_is_decided_in_this_method": false}, "notes_on_the_results": {"notes": ["HSE06 with spin–orbit coupling isn't set up here for magnets. The change that the coupling makes in r²SCAN+rVV10 would leave a gap of 2.35 eV, but what it does to this partly filled shell there needn't hold in HSE06.", "The remaining notes are on the crystal's structure and ground state.", "The ground state's moments on plutonium are the spins alone, without the orbital moments that spin–orbit coupling brings. The real moments on plutonium, and their order, may be quite different, or they may vanish.", "The magnetic order is undecided, since the lowest states are too close to rank with confidence."]}, "run_times": {"this_property": ["HSE06 single point with band energies (16 atoms, 16 k-points, bands at 4 k-points, spin-polarised): 11 min on 16 vCPUs (Intel Xeon).", "HSE06 single point with band energies (16 atoms, 16 k-points, bands at 4 k-points, spin-polarised): 6.8 min on 32 vCPUs (Intel Xeon).", "PBEsol+U single point, 2 runs (16 atoms, 9 k-points, spin-polarised): 26 to 50 s each on 4 vCPUs (Intel Xeon).", "PBEsol+U search for the lowest filling of the orbitals (16 atoms, 9 k-points, spin-polarised, light settings): 37 s on 4 vCPUs (Intel Xeon).", "Together these used 6.8 vCPU-hours."]}}